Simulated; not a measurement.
{"material": "amorphous Al₃₀Ti₂₄Si₂₃Y₂₃ oxide", "family": "silicate glasses and oxynitrides", "design": {"base": "Al", "second": "Ti", "second_percent": 24, "third": "Y", "third_percent": 23, "fourth": "Si", "fourth_percent": 23, "nitrogen": 0}, "nominal_atomic_percent": {"Al": 10.97, "O": 63.44, "Si": 8.41, "Ti": 8.78, "Y": 8.41}, "method": "The learned potential PET-MAD-S 1.6 cooled 6 melts of about 102 atoms (starting temperature 3600 to 4400 K) at 79 to 98 K/ps, with its pressure corrected to DFT's, to 45% of their starting temperature, and then to 300 K in a few ps. r²SCAN+rVV10 then relaxed each glass's atoms and volume at 0 K. Springs kept the hot anions from pairing. So fast a quench leaves more disorder than a real glass has, and the composition may really crystallise or unmix. VASP then calculated the cells in r²SCAN+rVV10 at one k-point, without spin. A cell counts as relaxed if no force is over 0.15 eV/Å. A learned potential proposes how the ions follow a strain or a field, and directions in which it slides are pinned. That can leave one cell's modulus a fifth too high. The moduli are Voigt's averages, an upper bound. Neighbours are counted within 1.32 times the cation's usual distance to its three nearest anions, and their means are over the cations. The mean bond length averages each kind of bond's median. The formation energy is from the elements' crystals and molecules, whose runs had their own cutoff and k-meshes, with no correction. The electrons' responses are plain r²SCAN's. The spectrum is of independent electrons on a finer mesh, with the empty bands raised by HSE06's shift. Tauc's line is fitted where α is 30,000 to 200,000 per cm, and no gap is given where it ends well below the cells' lowest transitions. The index is at 633 nm, from ε∞ in a finite field, with that spectrum's dispersion.", "check_against_measurements": {"summary": "Against measurements on dense films and bulk glasses of oxides and oxynitrides, this method's mean error, and its root-mean-square error in a change, were: density 1% low and 5% (45 cases); Young's modulus 18% low and 21% (29 cases); index 1% high and 3% (34 cases); dielectric constant κ 3% low and 37% (76 cases); Tauc gap 13% low and 23% (31 cases, and 1 with no value). Over amorphous materials of all sorts, they were 1% high and 2% for 50 bond lengths, and 1% high and 13% for 53 coordination numbers. No formation energy or thermal conductivity was compared.", "properties": {"density": {"bar": "met", "least_change_taken_as_resolved": "12%"}, "Young's modulus": {"bar": "missed, with an error in a change of 21% (23% among films), against a bar of 11% and 64% for predicting no change", "least_change_taken_as_resolved": "26%"}, "refractive index": {"bar": "missed, with an error in a change of 4.1% among films, against a bar of 3.5% and 19% for predicting no change", "least_change_taken_as_resolved": "7%"}, "dielectric constant κ": {"bar": "missed, with an error in a change of 37% (45% among films), against a bar of 15% and 90% for predicting no change", "least_change_taken_as_resolved": "45%"}, "Tauc gap": {"bar": "missed, with an error in a change of 23%, against a bar of 9% and 39% for predicting no change", "least_change_taken_as_resolved": "26%"}, "mean bond length": {"bar": "missed, with an error in a change of 2.7% among films, against a bar of 2% and 22% for predicting no change", "least_change_taken_as_resolved": "4%"}, "mean coordination number": {"bar": "missed, with an error in a change of 13% (15% among films), against a bar of 10% and 69% for predicting no change", "least_change_taken_as_resolved": "17%"}}}, "density_g_per_cm3": {"mean": 3.671, "standard_error": 0.038, "cells": 6}, "youngs_modulus_gpa": {"mean": 109.72, "standard_error": 8.234, "cells": 5}, "refractive_index": {"mean": 1.876, "standard_error": 0.009, "cells": 4}, "static_dielectric_constant": {"mean": 12.526, "standard_error": 0.543, "cells": 4}, "tauc_gap_ev": {"mean": 4.481, "standard_error": 0.078, "cells": 4}, "mean_coordination": {"mean": 5.103, "standard_error": 0.063, "cells": 6}, "mean_bond_length_angstrom": {"mean": 1.956, "standard_error": 0.006, "cells": 6}, "formation_energy_ev_per_atom": {"mean": -3.327, "standard_error": 0.005, "cells": 6}, "reuss_lower_bound_on_youngs_modulus_gpa": 94.353, "neighbours": {"Al": {"O": {"number": 4.522, "median_distance_angstrom": 1.792}}, "O": {"Al": {"number": 0.783, "median_distance_angstrom": 1.792}, "Si": {"number": 0.535, "median_distance_angstrom": 1.635}, "Ti": {"number": 0.734, "median_distance_angstrom": 1.913}, "Y": {"number": 0.889, "median_distance_angstrom": 2.328}}, "Si": {"O": {"number": 4.059, "median_distance_angstrom": 1.635}}, "Ti": {"O": {"number": 5.259, "median_distance_angstrom": 1.913}}, "Y": {"O": {"number": 6.745, "median_distance_angstrom": 2.328}}}, "spectrum": {"note": "Near and below the gap it includes the defect states that so fast a quench leaves.", "photon_energy_ev": [3.5, 4.0, 4.5, 5.0, 5.5, 6.0, 6.5, 7.0, 7.5], "epsilon_2": [0.0, 0.004, 0.047, 0.327, 1.021, 1.767, 2.066, 2.163, 2.31]}, "notes_on_the_results": {"remarks": ["Cell 4 gave no elastic constants. They came out unstable, which this method's noise can cause.", "HSE06's highest filled and lowest empty levels at Γ, which may be a defect's, lie 4.07, 3.87, 4.13, 4.70 eV apart in the cells. It puts the six levels on each side of the gap 1.28 eV further apart, on average, than r²SCAN does.", "Tauc's line is fitted to the cells' mean r²SCAN spectrum of independent electrons, raised by that much, where α is 30,000 to 200,000 cm⁻¹. α first reaches 10,000 cm⁻¹ at 4.70 eV and 100,000 cm⁻¹ at 5.45 eV.", "The cells' own indices are 1.875, 1.892, 1.885, 1.852, and those cells' mean density is 3.717 g/cm³."]}, "run_times": ["melt and quench on the learned potential PET-MAD-S 1.6 (with VASP's single points, to correct its pressure), 6 runs (99 to 104 atoms): 7,110 to 8,317 s each on 4 vCPUs (AMD EPYC).", "r²SCAN+rVV10 relaxation in VASP, 6 runs (99 to 104 atoms): 418 to 1,660 s each on 16 vCPUs (AMD EPYC, Intel Xeon).", "r²SCAN response to a field in VASP, 4 runs (101 to 104 atoms): 707 to 1,491 s each on 16 vCPUs (AMD EPYC, Intel Xeon).", "r²SCAN+rVV10 force constants in VASP, 4 runs (101 to 104 atoms): 458 to 748 s each on 16 vCPUs (AMD EPYC, Intel Xeon).", "r²SCAN+rVV10 elastic constants in VASP, 5 runs (99 to 104 atoms): 778 to 1,160 s each on 16 vCPUs (AMD EPYC, Intel Xeon).", "HSE06 levels in VASP, 4 runs (101 to 104 atoms): 158 to 291 s each on 16 vCPUs (AMD EPYC, Intel Xeon).", "r²SCAN optical spectrum in VASP, 4 runs (101 to 104 atoms): 319 to 998 s each on 16 vCPUs (AMD EPYC, Intel Xeon).", "r²SCAN+rVV10 elastic constants in VASP, with no result: 1,544 s on 16 vCPUs (AMD EPYC)."]}